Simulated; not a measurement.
{"formula": "SrPt6P2", "space_group": "Pa-3", "property": "orbital make-up of the electronic states", "method": {"name": "r²SCAN, with Löwdin's projections of the states", "program": "our DFT code", "known_error": "In our tests on 61 crystals, our DFT code and VASP agreed within 0.05 eV on a centre and 1 point on a share nine times in ten, but another choice of orbitals often changes a share by 10 to 60% of itself, and typically moves a centre by 0.1 eV, or by 0.3 for an early metal's d and 0.7 for a metal's p."}, "notes": ["Our DFT code projects the states on free atoms' orbitals, made orthogonal by Löwdin's method, and our own script averages over energy, so counts and shares are approximate.", "A shell's centre is the mean energy of the middle 80% of its filled states, over all its element's atoms, and its marks are the means around their 10% and 90% points. Its count includes its share of the bonds, so a formally empty shell has one too.", "Energies are from the Fermi level, and states are counted down to −12 eV, or −17 for P 3p. A shell may have gaps between its marks, so its centre is a mean and needn't be a level. Weight in a distant band can pull a mark far out, and the centre too.", "Densities of states are of both spins, and are converged to about 5%, except beside narrow peaks and in dips. Those at the Fermi level are averaged over about 0.1 eV, so beside a steep edge they take in its tail.", "The rest of the states lies in shells that aren't named, such as most elements' outer s, or in no orbital, as between the atoms. Most metals' empty p shells aren't projected on, so their neighbours' counts and shares take in part of that weight.", "The empty d shell of Sr is projected on for the shares, and not for the counts.", "The d shell of Sr is wide enough to take in part of the neighbours' states, so its weight at the Fermi level can be too high.", "These states are calculated without spin–orbit coupling, which would split Pt 5d."], "structure": {"cell": {"a": 8.516}, "sites": [["Sr", "4a", 0, 0, 0], ["Pt", "24d", 0.0772, 0.158, 0.6562], ["P", "8c", 0.305, 0.305, 0.305]], "relaxed_in": "r²SCAN", "starting_structure": "a measured one from the Crystallography Open Database"}, "values": {"filled_shells": {"Pt 5d": {"electrons_per_atom": 9.0, "centre_eV": -3.43, "lower_mark_eV": -6.0, "upper_mark_eV": -1.3}, "P 3p": {"electrons_per_atom": 3.5, "centre_eV": -5.72, "lower_mark_eV": -8.2, "upper_mark_eV": -1.3}}, "states_at_the_fermi_level_per_eV_per_atom": 0.36, "mean_states_per_eV_per_atom_in_ranges_from_the_fermi_level": {"−1.5 to 0 eV": 0.66, "−0.3 to 0 eV": 0.44, "0 to 0.3 eV": 0.33, "0 to 1.5 eV": 0.29}, "shares_at_the_fermi_level_percent": {"Pt 5d": 57, "P 3p": 18, "Sr 4d": 6, "the rest": 19}, "states_at_the_fermi_level_per_eV_per_atom_of_its_element": {"Sr 4d": 0.19, "Pt 5d": 0.3, "P 3p": 0.29}}, "ground_state": {"method": "r²SCAN", "program": "our DFT code", "energy_above_hull_meV_per_atom": 0, "magnetic_order": "none"}, "notes_on_the_results": {"notes": ["Within 1.5 eV of the Fermi level the density of states, per eV and atom and averaged over about 0.1 eV, is highest (1.16) at −1.35 eV. Within 1.5 eV of the Fermi level it is lowest (0.16) at +0.45 eV."]}, "run_times": {"this_property": ["Our DFT code, r²SCAN single point with density of states, 2 runs (36 atoms, 4×4×4 k-mesh, 8×8×8 k-mesh for the density of states): 77 to 88 s each on 16 vCPUs (AMD EPYC).", "Of these, the runs added for the analysis of the shells (methods run: r²SCAN) used 21 vCPU-minutes.", "Of these, the runs added for the analysis of the Fermi level (methods run: r²SCAN) used 23 vCPU-minutes.", "A calculation may also rest on runs that weren't added for it."]}}